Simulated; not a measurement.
{"formula": "K2NaAlP2", "space_group": "Ibam", "property": "refractive index and optical absorption", "method": {"name": "r²SCAN+rVV10 by independent particles, moved to HSE06's gap, without excitons, local fields, phonons or spin–orbit coupling", "program": "dft", "known_error": "In our tests on 54 crystals with direct gaps over 1.2 eV, it missed the refractive index measured below the gap by 3% on average, while Abbe numbers were about a quarter too high, and absorption near the edge was often only half the measured."}, "notes": ["The onsets share the error of HSE06's gap. In our tests on 150 semiconductors to which it gave 1 to 4 eV, HSE06 missed the measured gap by 0.3 eV on average, and was up to about 1 eV too narrow in ionic ones.", "Coordinates of k are in the reciprocal axes of the conventional cell.", "The remaining notes are on the crystal's structure and ground state.", "The gap in r²SCAN+rVV10 is typically 20 to 30% too narrow, by our tests."], "structure": {"cell": {"a": 6.558, "b": 14.485, "c": 6.253}, "sites": [["K", "8j", 0.2361, 0.1764, 0], ["Na", "4a", 0, 0, 0.25], ["Al", "4b", 0.5, 0, 0.25], ["P", "8j", 0.1989, 0.4079, 0]], "relaxed_in": "r²SCAN+rVV10", "starting_structure": "a calculated one from the Materials Project"}, "values": {"refractive_index_at_long_wavelengths": 2.38, "electronic_permittivity": 5.68, "refractive_index_at_589_nm": 2.61, "refractive_index_at_589_nm_by_polarisation": {"along a": 2.58, "along b": 2.58, "along c": 2.67}, "birefringence_at_long_wavelengths": 0.083, "birefringence_at_589_nm": 0.092, "abbe_number": null, "onset_of_direct_absorption_at_1_per_μm_eV": 2.79, "onset_above_band_gap_eV": 0.34, "onset_of_direct_absorption_at_10_per_μm_eV": 3.11, "direct_absorption_at_589_nm_per_μm": 0, "efficiency_of_an_ideal_solar_cell_0.5_μm_thick_by_direct_absorption_percent": 6.2}, "ground_state": {"method": "r²SCAN+rVV10", "program": "dft", "energy_above_hull_meV_per_atom": 0, "magnetic_order": "none"}, "notes_on_the_results": {"notes": ["Every transition is moved up by 0.31 eV, which makes the least direct gap 2.74 eV, as in HSE06. The band gap in HSE06 is 2.45 eV, and without phonons nothing is absorbed between the two.", "The transition across r²SCAN+rVV10's least direct gap, at a point near k = (0, 1, 0.4), is forbidden or nearly so: its Kane energy 2|p|²/m is under 0.01 eV. The first transition at that point whose mean Kane energy is 1 eV or more lies 1.03 eV higher.", "Some polarisation reaches 1 per μm at 2.76 eV, and at 2.93 eV all of them do, a spread of 0.17 eV. By axis, it is first reached at 2.76 eV along a, 2.93 eV along b and 2.79 eV along c.", "Up to 10 eV, the mean ε₂, smoothed, has a peak of 11 at 4.8 eV.", "The mean index rises by 0.2285 from 656 to 486 nm, for an Abbe number of 7.1, which doesn't count, since the crystal absorbs at or near those wavelengths.", "Sunlight (AM1.5G) offers 6.8 mA/cm² above the band gap of 2.45 eV, of which a film 500 nm thick on a mirror, with no reflection at its front, absorbs 3.2 by direct transitions. With only the radiative loss of a perfect absorber with that gap, a film's efficiency would be 6.2%."]}, "run_times": {"this_property": ["HSE06 single point with band energies (12 atoms, 32 k-points, bands at 7 k-points): 21 s on 16 vCPUs (AMD EPYC).", "r²SCAN+rVV10 single point with independent-particle optics, 2 runs (12 atoms, 72 k-points): 20 s (1 k-point for the optics, 22 empty bands) and 2.4 min (55 empty bands) on 4 vCPUs (AMD EPYC).", "Together these used 16 vCPU-minutes."]}}